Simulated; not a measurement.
{"formula": "SrInYO4", "space_group": "Pnma", "property": "random alloy", "of": {"alloy": "Sr(In1-xYx)2O4", "x": 0.5}, "method": {"name": "r²SCAN on a special quasirandom cell of 112 atoms, at 0 K and without the entropy of mixing; the gap is HSE06's without spin–orbit coupling, self-consistent on one k-point, plus what a dense mesh adds in the end members, and with degenerate band edges averaged", "program": "The DFT code, and icet 4.0 for the arrangement", "known_error": "In our tests on crystals other than halides to which it gave 4 to 6 eV, HSE06 missed 14 measured band gaps by 0.4 eV on average, nearly always too narrow, and 28 edges of absorption by as much, either way; in 15 alloys, mostly of tetrahedral semiconductors, its bowing was 0.2 eV off on average."}, "notes": ["The distances are means over each shared site's 6 nearest atoms.", "In is spread evenly over 2 kinds of site, though real atoms may prefer one."], "values": {"band_gap_eV": 4.47, "band_gap_with_spin_orbit_eV": 4.47, "gap_type": "direct", "valence_top_at": "Γ", "conduction_bottom_at": "Γ", "end_members_gaps_in_this_structure_eV": {"SrIn2O4": 3.46, "SrY2O4": 5.31}, "mixing_energy_meV_per_atom": 15.1, "interaction_parameter_eV_per_shared_site": 0.211, "formation_energy_eV_per_atom": -2.919, "density_g_per_cm3": 6.04, "volume_Å3_per_atom": 13.97, "volume_above_vegards_law_percent": 0.2, "mean_nearest_neighbour_distances_Å": {"In–O": 2.22, "Y–O": 2.28}}, "structure": {"cell": {"a": 9.987, "b": 3.338, "c": 11.73}, "sites": [["Sr", "4c", 0.2462, 0.25, 0.1506], [{"In": 0.5, "Y": 0.5}, "4c", 0.0737, 0.25, 0.3883], [{"In": 0.5, "Y": 0.5}, "4c", 0.0789, 0.25, 0.8915], ["O", "4c", 0.0787, 0.25, 0.5756], ["O", "4c", 0.29, 0.25, 0.8296], ["O", "4c", 0.3769, 0.25, 0.5211], ["O", "4c", 0.4822, 0.25, 0.2827]], "relaxed_in": "r²SCAN", "starting_structure": "one between the relaxed SrIn2O4 and SrY2O4, both begun in the structure of SrIn2O4, which is a measured one from the Crystallography Open Database"}, "ground_state": {"method": "r²SCAN", "program": "dft", "energy_above_hull_meV_per_atom": 15}, "notes_on_the_results": {"notes": ["The bowing is of the gap at Γ, which is 3.52 eV in SrIn2O4 and 5.31 in SrY2O4.", "The structure is the supercell's average, in SrIn2O4's symmetry, and the atoms lie up to 0.11 Å from its sites. A learned potential took the relaxation's first steps, and DFT finished it.", "The formation energy is relative to fcc Sr (ferromagnetic in r²SCAN, unlike the real metal; the moments lower that metal by about 8 meV per Sr atom), hcp Y (ferromagnetic in r²SCAN, unlike the real metal; the moments lower that metal by about 40 meV per Y atom), tetragonal In and O₂ molecules."]}, "run_times": {"this_property": ["r²SCAN single point (28 atoms, 24 k-points, spin-polarised): 6 s on 16 vCPUs (AMD EPYC).", "r²SCAN single point (28 atoms, 108 k-points): 46 s on 4 vCPUs (Intel Xeon Platinum 8259CL).", "r²SCAN relaxation (28 atoms, 24 k-points, 4 steps): 37 s on 4 vCPUs (Intel Xeon Platinum 8175M).", "r²SCAN single point with band energies (28 atoms, 24 k-points, bands at 71 k-points): 15 s on 16 vCPUs (Intel Xeon).", "r²SCAN single point with band energies, 2 runs (28 atoms, 24 k-points): 19 s (bands at 37 k-points) and 28 s (bands at 10 k-points) on 4 vCPUs.", "The learned potential PET-MAD, first guess at the structure, which DFT may not use (28 atoms): 13 s on 4 vCPUs (AMD EPYC).", "r²SCAN single point, 4 runs (28 atoms): from 15 s (32 k-points) to 29 s (20 k-points, spin-polarised) on 4 vCPUs (AMD EPYC), summing to 88 s.", "r²SCAN single point (28 atoms, 96 k-points): 11 s on 16 vCPUs (AMD EPYC).", "r²SCAN relaxation, 4 runs: from 7 s (28 atoms, 12 k-points, 6 steps) to 78 s (112 atoms, 2×2×2 k-mesh, 5 steps) on 16 vCPUs (AMD EPYC), summing to 1.7 min.", "r²SCAN single point with band energies, 2 runs: 15 s (28 atoms, 24 k-points, bands at 66 k-points) and 48 s (112 atoms, 1 k-point, bands at 7 k-points) on 16 vCPUs (AMD EPYC).", "r²SCAN single point with band energies, 3 runs (28 atoms): from 13 s (4 k-points, bands at 5 k-points) to 14 s (24 k-points, bands at 4 k-points) on 4 vCPUs (AMD EPYC), summing to 40 s.", "The learned potential PET-MAD, relaxations of the shaken end members, with the choice of their supercell (112 atoms): 59 s on 4 vCPUs (AMD EPYC).", "HSE06 single point with band energies, 4 runs (28 atoms, bands at 5 k-points): from 23 s (24 k-points) to 49 s (4 k-points) on 16 vCPUs (AMD EPYC), summing to 2.4 min.", "icet and the learned potential PET-MAD, search for a special quasirandom structure, and its relaxation to start DFT from (112 atoms): 61 s on 4 vCPUs (AMD EPYC).", "r²SCAN+SOC single point with band energies, 2 runs (28 atoms, 4 k-points, bands at 5 k-points): 11 to 12 s each on 16 vCPUs (AMD EPYC).", "HSE06 single point with unfolded bands (112 atoms, 1 k-point, bands at 5 k-points): 41 min on 16 vCPUs (AMD EPYC).", "Together these used 13 vCPU-hours.", "Its runs, timed or not, include those on its pure end members."]}}